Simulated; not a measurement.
{"formula": "RbCaBi", "space_group": "P4/nmm", "property": "spin–orbit splittings at the band edges", "method": {"name": "r²SCAN with spin–orbit coupling", "program": "dft", "known_error": "In our tests on 11 semiconductors with no atom heavier than tellurium, r²SCAN's split-off energies were typically 5% under the measured ones (in Carrier and Wei, arXiv:cond-mat/0403409), while its gaps are usually too narrow, and its spin splittings have had only one test against measurement (Sakano et al., arXiv:1205.3005)."}, "notes": ["The bands, and so the gap, were made self-consistent with spin–orbit coupling, with no atom moved.", "The crystal has an inversion, which with time reversal keeps every level twofold, so no band's spins are split.", "The remaining notes are on the crystal's structure and ground state.", "Without spin–orbit coupling, the gap in r²SCAN+rVV10 of a compound of Pb, Bi or Po can be far wider than the real one, as it is in PbTe and Bi₂Te₃.", "With spin–orbit coupling a gap in r²SCAN+rVV10 is usually too narrow, so it needn't be nearer the real one than the gap without."], "structure": {"origin_choice": 2, "cell": {"a": 5.421, "c": 8.583}, "sites": [["Rb", "2c", 0.25, 0.25, 0.3636], ["Ca", "2a", 0.75, 0.25, 0], ["Bi", "2c", 0.25, 0.25, 0.7991]], "relaxed_in": "r²SCAN+rVV10", "starting_structure": "a calculated one, made by putting other elements into a structure from the Materials Project or the Crystallography Open Database and relaxing it with the learned potential PET-OMat"}, "values": {"r²SCAN_gap_without_the_coupling_eV": 1.47, "r²SCAN_gap_with_the_coupling_eV": 1.17, "valence_top_at": "Z", "conduction_bottom_at": "Γ", "valence_spin_splitting_meV": 0, "valence_spin_splitting_coefficient_α_eV_Å": 0, "conduction_spin_splitting_meV": 0, "conduction_spin_splitting_coefficient_α_eV_Å": 0}, "ground_state": {"method": "r²SCAN+rVV10", "program": "dft", "energy_above_hull_meV_per_atom": 0, "magnetic_order": "none"}, "notes_on_the_results": {"notes": ["Without the coupling, neither edge is a threefold level that lies clear of the other bands, so no split-off energy is given."]}, "run_times": {"this_property": ["r²SCAN single point, 2 runs (6 atoms): 8 s (150 k-points) and 10 s (36 k-points) on 4 vCPUs (Intel Xeon).", "r²SCAN single point with band energies, 3 runs (6 atoms, 36 k-points): from 5 s (bands at 10 k-points) to 10 s (bands at 44 k-points) on 4 vCPUs, summing to 21 s.", "r²SCAN+SOC single point with band energies (6 atoms, 36 k-points, with a search for the band edges over many further k-points): 8 s on 16 vCPUs (AMD EPYC).", "Together these used 4.7 vCPU-minutes."]}}